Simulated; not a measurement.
{"formula": "Sr2Mg4Ag3Zn", "space_group": "P-4m2", "property": "relaxed structure and formation energy", "method": {"name": "r²SCAN", "program": "dft", "known_error": "On alloys and other crystals with few anions or none in our tests, it missed measured formation enthalpies by 0.05 eV per atom and volumes by 1.5% on average. Its competing phases and elements may have used any of our builds. Put on one zero, their energies agreed within 0.13 meV per atom in nine of ten, but about one magnetic run in fifty ended in another state."}, "notes": ["A learned potential took the relaxation's first steps, and DFT finished it. No distortion of lower symmetry was looked for, except any that an order of spins or orbitals brings, so the crystal may be unstable against one.", "The hull is built from a list of measured and predicted phases of these elements, in the same method. Most of those were relaxed by a learned potential and then loosely by DFT, which in a few left the potential's cell as it was.", "In our tests the cohesive energies of 22 transition metals missed by 0.4 eV per atom on average, and a compound carries its elements' errors in proportion.", "The states at the Fermi level are averaged over about 0.1 eV.", "A label such as Mg1 counts that element's sites, in the structure's order.", "The formation energy is relative to fcc Sr (ferromagnetic in r²SCAN, unlike the real metal; the moments lower that metal by about 8 meV per Sr atom), hcp Mg, fcc Ag and hcp Zn.", "Our list of phases has no other structure of this formula, so none was compared."], "structure": {"cell": {"a": 4.768, "c": 10.976}, "sites": [["Sr", "2g", 0, 0.5, 0.2627], ["Mg", "1a", 0, 0, 0], ["Mg", "1b", 0.5, 0.5, 0], ["Mg", "2g", 0, 0.5, 0.6183], ["Ag", "1c", 0.5, 0.5, 0.5], ["Ag", "2g", 0, 0.5, 0.8659], ["Zn", "1d", 0, 0, 0.5]], "relaxed_in": "r²SCAN", "before_relaxation": {"source": "a calculated one from the Alexandria database", "space_group": "P-4m2", "cell": {"a": 4.867, "c": 10.74}, "sites": [["Sr", "2g", 0, 0.5, 0.2631], ["Mg", "1a", 0, 0, 0], ["Mg", "1b", 0.5, 0.5, 0], ["Mg", "2g", 0, 0.5, 0.6172], ["Ag", "1c", 0.5, 0.5, 0.5], ["Ag", "2g", 0, 0.5, 0.8694], ["Zn", "1d", 0, 0, 0.5]]}}, "values": {"formation_energy_eV_per_atom": -0.158, "energy_above_hull_meV_per_atom": 66, "cohesive_energy_eV_per_atom": 2.21, "band_gap_eV": 0.0, "states_at_fermi_level_per_eV_per_atom": 0.51, "unenhanced_sommerfeld_coefficient_mJ_per_K2_per_mol_of_atoms": 1.19, "density_g_per_cm3": 4.4, "volume_Å3_per_atom": 24.95, "magnetic_order": "none", "dimensions_of_bonding": 3, "is_polar": false, "nearest_neighbours_Å": {"Mg–Ag": 2.71, "Mg–Zn": 2.71, "Sr–Ag": 3.53}, "neighbours": {"Sr": "6 Ag (2 at 3.53 and 4 at 3.66 Å), 2 Zn at 3.53 Å and 8 Mg (4 at 3.62 and 4 at 3.74 Å)", "Mg1 and Mg2": "4 Ag at 2.80 Å, 4 Mg at 3.37 Å and 4 Sr at 3.74 Å [distorted cuboctahedron]", "Mg3": "3 Ag (2 at 2.71 and 1 at 2.72 Å), 2 Zn at 2.71 Å and 4 Sr at 3.62 Å", "Ag1": "4 Mg at 2.71 Å, 4 Zn at 3.37 Å and 4 Sr at 3.53 Å", "Ag2": "5 Mg (1 at 2.72 and 4 at 2.80 Å) and 4 Sr at 3.66 Å", "Zn": "4 Mg at 2.71 Å, 4 Ag at 3.37 Å and 4 Sr at 3.53 Å"}, "lowest_mixture_of_other_formulas": [{"formula": "SrMg4Ag2", "space_group": "P4_2/mnm", "share_of_atoms": 0.653, "formation_energy_eV_per_atom": -0.2, "structure_is_from": "Alexandria"}, {"formula": "SrAg", "space_group": "Pnma", "share_of_atoms": 0.173, "formation_energy_eV_per_atom": -0.29, "structure_is_from": "the Materials Project"}, {"formula": "SrZn5", "space_group": "Pnma", "share_of_atoms": 0.12, "formation_energy_eV_per_atom": -0.26, "structure_is_from": "the Materials Project"}, {"formula": "MgAg", "space_group": "Pm-3m", "share_of_atoms": 0.053, "formation_energy_eV_per_atom": -0.212, "structure_is_by_analogy": true}], "energy_above_that_mixture_meV_per_atom": 66}, "notes_on_the_results": {"notes": ["No lower state came from starting with parallel spins."]}, "run_times": {"relaxation_and_ground_state": ["The learned potential PET-MAD, first guess at the structure, which DFT may not use (10 atoms): 13 s on 4 vCPUs (AMD EPYC).", "r²SCAN single point, 5 runs (10 atoms): from 13 s (128 k-points, light settings) to 27 s (384 k-points) on 4 vCPUs (AMD EPYC), summing to 1.8 min.", "r²SCAN relaxation (10 atoms, 144 k-points, 6 steps): 30 s on 4 vCPUs (AMD EPYC).", "r²SCAN relaxation (10 atoms, 384 k-points, 6 steps): 20 s on 16 vCPUs (AMD EPYC).", "r²SCAN single point with band energies (10 atoms, 192 k-points, bands at 101 k-points): 16 s on 16 vCPUs (AMD EPYC).", "Together these used 20 vCPU-minutes."]}}